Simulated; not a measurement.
{"material": "amorphous Sn₇₇Zn₂₃ oxide", "family": "amorphous oxide semiconductors", "design": {"base": "Sn", "second": "Zn", "second_percent": 23, "third": null, "third_percent": 0, "fourth": null, "fourth_percent": 0}, "nominal_atomic_percent": {"O": 63.9, "Sn": 27.8, "Zn": 8.3}, "method": "One cell of this glass, which learned potentials quenched from the melt and DFT then relaxed. One cell's values scatter about the glass's. Springs kept the hot anions from pairing. So fast a quench leaves more disorder than a real glass has, and the composition may really crystallise or unmix. VASP then calculated the cells in r²SCAN+rVV10 at one k-point, without spin. A learned potential proposes how the ions follow a strain or a field, and directions in which it slides are pinned. That can leave one cell's modulus a fifth too high. The moduli are Voigt's averages, an upper bound. Neighbours are counted within 1.32 times the cation's usual distance to its three nearest anions, and their means are over the cations. The mean bond length averages each kind of bond's median. The formation energy is from the elements' crystals and molecules, with no correction. The electrons' responses are plain r²SCAN's. The spectrum is of independent electrons on a finer mesh, with the empty bands raised by HSE06's shift. Tauc's line is fitted where α is 30,000 to 200,000 per cm, and no gap is given where it ends well below the cells' lowest transitions. The index is at 633 nm, from ε∞ in a finite field, with that spectrum's dispersion.", "check_against_measurements": {"summary": "Against measurements on dense films and bulk glasses of oxides and oxynitrides, this method's mean error, and its root-mean-square error in a change, were: density 1% low and 5% (45 cases); Young's modulus 18% low and 21% (29 cases); index 1% high and 3% (34 cases); dielectric constant κ 3% low and 37% (76 cases); Tauc gap 13% low and 23% (31 cases, and 1 with no value). Over amorphous materials of all sorts, they were 1% high and 2% for 50 bond lengths, and 1% high and 13% for 53 coordination numbers. No formation energy or thermal conductivity was compared.", "properties": {"density": {"bar": "met", "least_change_taken_as_resolved": "12%"}, "Young's modulus": {"bar": "missed, with an error in a change of 21% (23% among films), against a bar of 11% and 64% for predicting no change", "least_change_taken_as_resolved": "26%"}, "refractive index": {"bar": "missed, with an error in a change of 4.1% among films, against a bar of 3.5% and 19% for predicting no change", "least_change_taken_as_resolved": "7%"}, "dielectric constant κ": {"bar": "missed, with an error in a change of 37% (45% among films), against a bar of 15% and 90% for predicting no change", "least_change_taken_as_resolved": "57%"}, "mean bond length": {"bar": "missed, with an error in a change of 2.7% among films, against a bar of 2% and 22% for predicting no change", "least_change_taken_as_resolved": "4%"}, "mean coordination number": {"bar": "missed, with an error in a change of 13% (15% among films), against a bar of 10% and 69% for predicting no change", "least_change_taken_as_resolved": "17%"}}}, "atoms_in_the_cell": {"O": 64, "Sn": 28, "Zn": 8}, "density_g_per_cm3": 6.433, "youngs_modulus_gpa": 121.306, "mean_coordination": 5.611, "mean_bond_length_angstrom": 2.068, "formation_energy_ev_per_atom": -1.699, "bulk_modulus_gpa": 125.133, "shear_modulus_gpa": 45.317, "failures": [], "structure_from_the_learned_potential": {"cubic_cell_side_angstrom": 10.811, "positions_angstrom": {"O": [[1.731, 3.626, 6.506], [8.146, 5.767, 8.35], [8.559, 10.186, 4.356], [10.122, 4.653, 1.554], [10.334, 5.752, 9.97], [9.361, 3.821, 6.81], [4.21, 7.623, 3.636], [1.674, 7.397, 4.961], [1.458, 0.172, 0.036], [7.535, 5.433, 1.456], [6.23, 7.57, 6.652], [6.503, 8.953, 8.878], [3.705, 7.821, 9.435], [1.224, 8.186, 0.215], [7.673, 3.603, 9.926], [10.617, 1.025, 8.177], [6.527, 4.713, 6.371], [1.457, 9.283, 8.351], [8.374, 2.691, 2.222], [7.516, 7.45, 3.443], [4.724, 6.177, 1.187], [2.065, 5.491, 9.643], [5.471, 2.889, 7.998], [8.145, 7.675, 10.206], [3.964, 3.892, 10.211], [4.1, 10.259, 8.55], [3.755, 5.059, 7.525], [6.951, 0.392, 1.277], [5.748, 6.032, 9.458], [7.236, 0.734, 9.557], [5.631, 5.239, 3.835], [0.562, 6.035, 6.828], [8.523, 9.676, 7.332], [6.287, 8.845, 1.078], [8.192, 4.841, 4.121], [1.579, 9.36, 3.205], [3.52, 7.888, 6.531], [3.633, 1.078, 2.288], [0.068, 9.519, 5.843], [5.742, 10.312, 3.414], [9.768, 1.984, 0.203], [3.411, 3.766, 2.658], [10.007, 7.255, 1.373], [8.623, 7.054, 6.002], [3.946, 2.452, 5.24], [10.388, 7.06, 3.767], [0.431, 3.466, 8.74], [1.466, 2.932, 0.726], [4.66, 1.129, 10.631], [6.003, 0.48, 6.609], [3.552, 10.579, 5.165], [0.506, 3.55, 3.678], [2.533, 1.859, 8.918], [8.912, 9.582, 1.476], [9.256, 1.467, 5.696], [6.563, 2.441, 4.451], [0.164, 0.843, 2.69], [9.735, 9.75, 9.849], [10.026, 7.788, 8.102], [5.859, 2.968, 1.358], [1.064, 1.419, 5.347], [2.0, 6.105, 1.971], [3.432, 9.463, 0.968], [3.128, 5.04, 4.806]], "Sn": [[10.484, 2.718, 2.042], [3.899, 5.968, 10.225], [2.216, 3.113, 4.503], [3.781, 2.675, 0.98], [3.798, 5.787, 2.954], [3.054, 8.811, 4.656], [0.695, 1.747, 9.914], [7.53, 9.421, 2.832], [2.519, 3.767, 8.544], [6.787, 3.817, 2.892], [4.999, 10.559, 1.401], [5.14, 0.912, 4.809], [10.541, 7.497, 5.721], [2.477, 6.116, 6.36], [5.371, 0.996, 8.658], [0.012, 2.497, 6.793], [7.934, 7.757, 7.921], [4.836, 8.478, 7.901], [2.52, 9.477, 9.98], [9.032, 6.073, 2.68], [10.223, 7.75, 10.213], [7.62, 2.053, 0.381], [6.605, 4.516, 8.466], [0.927, 7.738, 2.248], [7.782, 9.72, 10.575], [10.418, 0.238, 4.507], [6.927, 6.343, 5.1], [10.44, 9.864, 7.919]], "Zn": [[8.808, 4.92, 10.758], [6.509, 6.899, 0.534], [1.904, 0.055, 1.93], [8.056, 3.229, 5.558], [0.985, 5.027, 0.451], [7.838, 0.112, 6.124], [10.073, 5.164, 8.09], [4.794, 3.951, 6.037]]}}, "structure_relaxed_by_dft": {"cubic_cell_side_angstrom": 10.793, "positions_angstrom": {"O": [[1.736, 3.606, 6.494], [8.14, 5.763, 8.333], [8.569, 10.157, 4.336], [10.112, 4.658, 1.563], [10.325, 5.744, 9.96], [9.341, 3.799, 6.808], [4.185, 7.627, 3.623], [1.667, 7.385, 4.97], [1.461, 0.176, 0.041], [7.515, 5.424, 1.451], [6.213, 7.566, 6.627], [6.493, 8.948, 8.863], [3.709, 7.814, 9.437], [1.228, 8.172, 0.215], [7.656, 3.59, 9.905], [10.604, 1.02, 8.151], [6.517, 4.712, 6.356], [1.465, 9.269, 8.339], [8.363, 2.694, 2.226], [7.507, 7.45, 3.429], [4.704, 6.168, 1.182], [2.063, 5.486, 9.603], [5.455, 2.886, 7.989], [8.137, 7.658, 10.176], [3.952, 3.877, 10.192], [4.084, 10.24, 8.529], [3.758, 5.046, 7.515], [6.918, 0.416, 1.329], [5.735, 6.025, 9.427], [7.209, 0.732, 9.56], [5.616, 5.246, 3.816], [0.558, 5.991, 6.811], [8.506, 9.663, 7.32], [6.27, 8.839, 1.052], [8.175, 4.837, 4.117], [1.531, 9.364, 3.229], [3.524, 7.857, 6.527], [3.64, 1.078, 2.319], [0.072, 9.494, 5.833], [5.725, 10.258, 3.437], [9.744, 1.975, 0.202], [3.39, 3.763, 2.649], [9.967, 7.275, 1.374], [8.601, 7.04, 5.982], [3.947, 2.446, 5.221], [10.377, 7.032, 3.769], [0.438, 3.45, 8.734], [1.463, 2.927, 0.725], [4.637, 1.11, 10.624], [5.998, 0.482, 6.6], [3.542, 10.565, 5.182], [0.486, 3.537, 3.7], [2.543, 1.836, 8.894], [8.898, 9.607, 1.449], [9.261, 1.462, 5.655], [6.556, 2.426, 4.431], [0.168, 0.857, 2.673], [9.729, 9.739, 9.824], [10.025, 7.77, 8.07], [5.844, 2.976, 1.346], [1.091, 1.392, 5.335], [1.987, 6.101, 1.973], [3.413, 9.443, 0.998], [3.118, 5.034, 4.795]], "Sn": [[10.465, 2.726, 2.04], [3.892, 5.951, 10.201], [2.218, 3.107, 4.489], [3.774, 2.668, 0.985], [3.784, 5.786, 2.949], [3.037, 8.802, 4.669], [0.686, 1.735, 9.895], [7.525, 9.419, 2.814], [2.52, 3.748, 8.529], [6.77, 3.819, 2.886], [4.985, 10.534, 1.42], [5.134, 0.904, 4.799], [10.52, 7.47, 5.725], [2.473, 6.094, 6.355], [5.343, 0.997, 8.648], [0.017, 2.483, 6.766], [7.922, 7.746, 7.894], [4.829, 8.461, 7.896], [2.526, 9.466, 9.97], [9.014, 6.067, 2.673], [10.212, 7.739, 10.19], [7.609, 2.047, 0.393], [6.605, 4.51, 8.441], [0.917, 7.736, 2.244], [7.77, 9.7, 10.534], [10.433, 0.217, 4.485], [6.905, 6.339, 5.083], [10.432, 9.846, 7.895]], "Zn": [[8.785, 4.921, 10.728], [6.494, 6.89, 0.531], [1.904, 0.062, 1.939], [8.054, 3.219, 5.534], [0.99, 5.022, 0.442], [7.836, 0.12, 6.098], [10.061, 5.144, 8.086], [4.79, 3.929, 6.046]]}}, "run_times": ["melt and quench on the learned potential PET-MAD-S 1.6 (with VASP's single points, to correct its pressure), 4 runs (100 to 102 atoms): 2,152 to 4,107 s each on 16 vCPUs (AMD EPYC, Intel Xeon).", "r²SCAN+rVV10 relaxation in VASP, 6 runs (100 to 102 atoms): 512 to 997 s each on 16 vCPUs (AMD EPYC, Intel Xeon).", "r²SCAN response to a field in VASP, 4 runs (100 to 102 atoms): 1,946 to 3,495 s each on 16 vCPUs (AMD EPYC, Intel Xeon).", "r²SCAN+rVV10 force constants in VASP, 4 runs (100 to 102 atoms): 1,531 to 3,149 s each on 16 vCPUs (AMD EPYC, Intel Xeon).", "r²SCAN+rVV10 elastic constants in VASP, 6 runs (100 to 102 atoms): 2,064 to 4,444 s each on 16 vCPUs (AMD EPYC, Intel Xeon).", "HSE06 levels in VASP, 4 runs (100 to 102 atoms): 194 to 377 s each on 16 vCPUs (AMD EPYC, Intel Xeon).", "r²SCAN optical spectrum in VASP, 4 runs (100 to 102 atoms): 1,396 to 2,621 s each on 16 vCPUs (AMD EPYC, Intel Xeon).", "melt and quench on the learned potential PET-MAD-S 1.6, 2 runs (100 atoms): 2,431 to 2,983 s each on 16 vCPUs (Intel Xeon)."]}